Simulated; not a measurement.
{"formula": "Ba5Sr5Bi6", "space_group": "Amm2", "property": "magnetic moments under pressure", "method": {"name": "r²SCAN+rVV10, from cells of slightly less and more volume with the shape and atoms relaxed, at 0 K", "program": "dft", "known_error": "In our tests of r²SCAN on three strongly magnetic metals, the net moment's fall with pressure was within 12% of the measured one in two of them, but three times too small in YFe₂, and in 29 crystals whose d ln m/d ln V was 1 or more, another meta-GGA found no magnetic order in half, and typically differed by a factor of two in the rest."}, "notes": ["The values leave out spin–orbit coupling."], "caution": "The crystal's structure or ground state is in some doubt; see the notes after the results.", "structure": {"cell": {"a": 7.6, "b": 17.185, "c": 9.991}, "sites": [["Ba", "2a", 0, 0, 0], ["Ba", "4d", 0, 0.1254, 0.3805], ["Ba", "4e", 0.5, 0.1263, 0.1275], ["Sr", "2b", 0.5, 0, 0.511], ["Sr", "8f", 0.25, 0.1664, 0.7525], ["Bi", "2a", 0, 0, 0.6487], ["Bi", "2b", 0.5, 0, 0.8554], ["Bi", "4d", 0, 0.1974, 0.057], ["Bi", "4e", 0.5, 0.193, 0.4531]], "relaxed_in": "r²SCAN+rVV10", "starting_structure": "a calculated one from the Alexandria database"}, "values": {"log_moment_slope_with_log_volume": 0.01, "hydrostatic_bulk_modulus_GPa": 27.6}, "ground_state": {"method": "r²SCAN+rVV10", "program": "dft", "energy_above_hull_meV_per_atom": 9, "magnetic_order": "ferromagnetic"}, "notes_on_the_results": {"notes": ["With 2% less and more volume (steps of 0.02 in ln V), and the shape and atoms relaxed, in the same magnetic order, the pressure changes by +0.58 and −0.53 GPa, which is a bulk modulus of 27.6 GPa. Each 1% of volume changes a by 0.51%, b by 0.25% and c by 0.24%.", "The integral of the spin density's size, which is 0.13 μB per atom, changes by −0.05% when squeezed and by −0.01% when stretched, so d ln m/d ln V is 0.01. The net moment changes by +0.001 and −0.003 μB per formula unit.", "The remaining notes are on the crystal's structure and ground state.", "DFT often gives a metal weak moments that the real one lacks, so this one's may not be real.", "The ground state's bands, in r²SCAN+rVV10, touch or overlap only slightly, and that functional can close a real gap."]}, "run_times": {"this_property": ["r²SCAN+rVV10 relaxation in a fixed cell, 6 runs (16 atoms, 175 k-points, spin-polarised): from 1.7 min (1 step) to 4.3 min (3 steps) on 16 vCPUs (Intel Xeon), summing to 19 min."]}}